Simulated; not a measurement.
{"formula": "Ca2FeAl2Si4BO16", "space_group": "P-1", "property": "band gap and magnetic moments under pressure", "method": {"name": "r²SCAN+U (U = 2.5 eV on Fe), from cells of slightly less and more volume with the shape and atoms relaxed, at 0 K", "program": "dft", "known_error": "In our tests of r²SCAN on nine mostly stiff crystals without moments, the gap's dE/d ln V was on average 1.0 eV from the measured one and its dE/dP 7 meV per GPa, though a soft crystal's error per GPa can be many times that, and those tests say nothing of a magnet's slopes."}, "notes": ["The remaining notes are on the crystal's structure and ground state.", "In our tests on oxides, the gap in r²SCAN with a U missed measured ones by 0.5 eV on average, and was about as often too wide as too narrow.", "r²SCAN+U can choose the wrong magnetic order, or give one to a crystal that really has none."], "caution": "The crystal's structure or ground state is in some doubt; see the notes after the results.", "structure": {"cell": {"a": 7.193, "b": 8.987, "c": 9.006, "alpha": 87.97, "beta": 77.21, "gamma": 81.17}, "sites": [["Ca", "2i", 0.1718, 0.4007, 0.0927], ["Ca", "2i", 0.2358, 0.8816, 0.6738], ["Fe", "2i", 0.232, 0.6229, 0.3825], ["Al", "2i", 0.0555, 0.2391, 0.8136], ["Al", "2i", 0.3418, 0.0861, 0.9424], ["Si", "2i", 0.2115, 0.2714, 0.4474], ["Si", "2i", 0.2181, 0.9806, 0.2736], ["Si", "2i", 0.2967, 0.5115, 0.7329], ["Si", "2i", 0.3507, 0.7363, 0.9828], ["B", "2i", 0.4659, 0.2111, 0.6299], ["O", "2i", 0.0215, 0.933, 0.2513], ["O", "2i", 0.0486, 0.3113, 0.6026], ["O", "2i", 0.1015, 0.1908, 0.9983], ["O", "2i", 0.1213, 0.4381, 0.8358], ["O", "2i", 0.1375, 0.1421, 0.3625], ["O", "2i", 0.2092, 0.6737, 0.1366], ["O", "2i", 0.2302, 0.4178, 0.3394], ["O", "2i", 0.2294, 0.6221, 0.6013], ["O", "2i", 0.2805, 0.8939, 0.9076], ["O", "2i", 0.3205, 0.8551, 0.3856], ["O", "2i", 0.3299, 0.1442, 0.7383], ["O", "2i", 0.3734, 0.6103, 0.8477], ["O", "2i", 0.386, 0.0044, 0.13], ["O", "2i", 0.4246, 0.2016, 0.4778], ["O", "2i", 0.4434, 0.2633, 0.9785], ["O", "2i", 0.4745, 0.376, 0.6619]], "relaxed_in": "r²SCAN+U (U = 2.5 eV on Fe)", "starting_structure": "a calculated one from the Alexandria database"}, "values": {"gap_slope_with_pressure_meV_per_GPa": 9.8, "gap_slope_with_log_volume_eV": -1.23, "least_direct_gap_slope_with_log_volume_eV": -1.45, "log_moment_slope_with_log_volume": 0.01, "hydrostatic_bulk_modulus_GPa": 125}, "ground_state": {"method": "r²SCAN+U", "program": "dft", "energy_above_hull_meV_per_atom": 55, "band_gap_eV": 1.42, "magnetic_order": "ferromagnetic", "kind_of_order_is_decided_in_this_method": false}, "notes_on_the_results": {"notes": ["With 2% less and more volume (steps of 0.02 in ln V), and the shape and atoms relaxed, in the same magnetic order, the pressure changes by +2.61 and −2.38 GPa, which is a bulk modulus of 125 GPa. Each 1% of volume changes a by 0.28%, b by 0.26% and c by 0.43%, and the angles too.", "The r²SCAN+U gap changes by +25 meV when squeezed and by −24 meV when stretched, so dE/d ln V is −1.23 eV and dE/dP is 9.8 meV per GPa.", "The least direct gap changes by +30 meV when squeezed and by −28 meV when stretched, so its dE/d ln V is −1.45 eV and its dE/dP is 11.6 meV per GPa.", "The integral of the spin density's size, which is 0.19 μB per atom, changes by −0.03% when squeezed and by +0.03% when stretched, so d ln m/d ln V is 0.01. The net moment doesn't change.", "The remaining notes are on the crystal's structure and ground state.", "The magnetic order is undecided, since the lowest states are too close to rank with confidence."]}, "run_times": {"this_property": ["r²SCAN+U relaxation in a fixed cell, 11 runs (52 atoms, 72 k-points, spin-polarised): from 2.0 min (5 steps) to 5.4 min (6 steps) on 16 vCPUs, summing to 44 min.", "r²SCAN+U single point with band energies, 3 runs (52 atoms, 72 k-points, spin-polarised): from 3.3 min (bands at 67 k-points) to 3.5 min (bands at 73 k-points) on 16 vCPUs (Intel Xeon), summing to 10 min.", "Together these used 15 vCPU-hours."]}}